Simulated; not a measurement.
{"formula": "NbIr", "space_group": "P4/mmm", "property": "the elastic constants, and the bulk, shear and Young's moduli", "method": {"name": "small strains, starting from the crystal as relaxed in optB86b-vdW", "program": "VASP 6.6.1", "run_in": "optB86b-vdW", "as_run": ["VASP strained the relaxed crystal, in optB86b-vdW."], "in_general": "The cell is strained slightly along each independent direction, its atoms are relaxed, and the elastic constants are read from the stresses, in the ground state's own method and magnetic order. The moduli are Hill's means for a dense polycrystal at 0 K. They say how a perfect crystal gives at first, and nothing of when it yields or breaks. Our DFT code, VASP or ABINIT gives the forces and stresses, and our own scripts fit the constants to them. Outside our DFT code they also relax the atoms, and they correct VASP's stress for its cutoff."}, "notes": ["VASP strained the relaxed crystal, in optB86b-vdW."], "values": {"bulk_modulus_in_GPa": 273, "shear_modulus_in_GPa": 111, "Young's_modulus_in_GPa": 293}, "structure": {"cell": {"a": 2.857, "c": 3.875}, "sites": [["Nb", "1a", 0, 0, 0], ["Ir", "1d", 0.5, 0.5, 0.5]], "relaxed_in": "optB86b-vdW", "starting_structure": "a measured one from the Crystallography Open Database"}, "notes_on_the_results": {"notes": ["Elastic constants in GPa (atoms relaxed under strains of about 2%, x along a and y in the plane of a and b): C₁₁ = 455, C₁₂ = 143, C₁₃ = 201, C₃₃ = 459, C₄₄ = 139, C₆₆ = 49.7.", "A polycrystal, by Hill's mean: bulk modulus 273 GPa, shear modulus 111 GPa, Young's modulus 293 GPa, Poisson's ratio 0.32."]}, "run_times": {"this_calculation": ["The learned potential PET-OMat, finite-difference Hessian to precondition DFT's relaxation, 4 runs (2 atoms): 1 to 2 s each on 4 vCPUs (Intel Xeon), summing to 6 s.", "VASP, optB86b-vdW relaxation in a fixed cell for the elastic constants, 4 runs (2 atoms, 17,661 k-points, 1 step): 3.5 to 26 min each on 16 vCPUs (AMD EPYC), summing to 55 min.", "Together these used 15 vCPU-hours."]}}